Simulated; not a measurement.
{"fragment": "Al(Me-amd)(CH3)", "formula": "AlC5H12N2", "abbreviations": {"Me-amd": "N,N'-dimethylacetamidinate, C4H9N2"}, "face": "RuAl(100)", "about": "Part of a network of reactions for the thermal atomic layer deposition of RuAl on itself. The slab was cut from the crystal at rev-vdW-DF2's lattice (a = 2.993 Å), and is 8.8 Å thick, with its lowest 57% of atoms held and Al outermost. In rev-vdW-DF2 it had the lowest surface energy of 8 endings of 5 low-index faces that aren't polar, each in its smallest cell, at chemical potentials midway between those of the film's equilibria with its two neighbouring solids. In rev-vdW-DF2's tests of this slab with Cl, CO and an adatom, a finer k-mesh than the energies' moved an energy of adsorption by up to 0.02 eV (0.9%), a wider cell (where the site was the same) by 0.02 eV (0.9%), and more held layers by 0.02 eV (1.2%), where the percentages are of those energies' mean size.", "method": "Plane-wave PAW DFT. rev-vdW-DF2 made the structures and vibrations, from starts that learned potentials proposed, and r²SCAN+rVV10, optB88-vdW and RPBE are single points on those structures. optB88-vdW is close kin to rev-vdW-DF2, so their agreement shows little, and RPBE has no dispersion, so it binds large fragments too weakly. A star marks what is adsorbed. Each fragment is alone in its cell on a clean face, where a film that grows is crowded and rough. Energies are electronic, with no zero-point energy unless they say so. The slab is Al48Ru36, with its lowest 48 atoms held, in a cell of 1.07 nm² by 27.5 Å, with a dipole correction. Its k-mesh is 2×2 shifted for structures and 3×3 for energies, which are extrapolated from a Gaussian smearing of 0.2 eV. Each energy had a search for lower electronic states. rev-vdW-DF2's also tested for a magnet, and the other methods have spin only where it found one. Free molecules and solids were relaxed in rev-vdW-DF2 too, in cells and meshes of their own, and each method has one cutoff for them and the slab. Atoms count as bonded within 1.22 times the sum of their covalent radii plus 0.1 Å, and hollows of different stacking aren't told apart. Wavenumbers are with the slab held still, so by the reduced mass the stretch of a bond to one of its atoms is too low, by up to about half where that atom is much the lighter.", "search": "The learned potential PET-MAD relaxed 112 starts, which were made by docking it at random sites. It then tried 96 changes to the lowest. Another learned potential relaxed 144 more starts. DFT relaxed 3 of the proposed structures.", "known_errors": ["Against 9 binding energies of H, O and small molecules on Ru, Rh and Ir, derived from measurements, the mean absolute error was 0.33 eV (29% of the mean size) in rev-vdW-DF2, 0.49 (43%) in r²SCAN+rVV10, 0.33 (29%) in optB88-vdW and 0.29 (25%) in RPBE. In rev-vdW-DF2, all of them were too strong. RPBE's error is mostly that of NH₃ and two alkanes, which it binds too weakly or not at all. In rev-vdW-DF2, 7 differences between them of over 0.2 eV (0.61 on average) were 25% off, and 100% had the right sign. So rev-vdW-DF2 missed our pass mark (0.2 eV and 25%, with differences under 50% off and 85% right in sign). Trends between faces are barely tested. No measured case had a halogen, a precursor or a large ligand, or was on Mo or a compound.", "In all 26 whole reactions that were checked against tabulated enthalpies (of metal halides, carbonyls and RuO₄), all four methods put the way from the gaseous precursor to the film too far uphill, by a mean 1.6 to 1.9 eV a molecule (47% to 57% of the mean size). Their spread doesn't show this error, and how it's shared among the steps is unknown.", "A random 75 early fragments were searched again, about three times as hard and from another seed. In rev-vdW-DF2 that found a state over 0.1 eV lower (3% of a mean formation energy) in 6 of them, by at most 0.8 eV. The larger ones among them had had about 50 to 65 starts on PET-MAD, where later ones have 112."], "first_starts_that_became_something_else_on_PET-MAD": {"Al(CH3CNCH3)(CH3N)(CH3)*": 2}, "formation_energy_eV": {"reaction": "Al(solid) + 5 CH4(g) + 2 NH3(g) → Al(Me-amd)(CH3)* + 7 H2(g)", "rev-vdW-DF2": 2.75, "r²SCAN+rVV10": 3.6, "optB88-vdW": 2.33, "RPBE": 5.09, "range": "2.76 eV, 80% of their mean size (1.27 eV without RPBE)", "signs": "agree"}, "in_rev-vdW-DF2": {"bonded": "Al to 1 Al; N to 1 Al (×2); C to 1 Al", "bonds_to_the_slab_Å": {"Al1–Al(s)": [2.58], "N10–Al(s)": [2.03], "C11–Al(s)": [2.04], "N16–Al(s)": [2.03]}, "own_bonds_Å": {"Al1–C2": 1.98, "Al1–N10": 1.96, "C6–N10": 1.47, "Al1–C11": 2.5, "N10–C11": 1.56, "C11–C12": 1.52, "Al1–N16": 1.95, "C11–N16": 1.56, "N16–C17": 1.47}, "bader_charge_e": "not given, as its basins were doubtful", "work_function_eV": {"clean": 3.36, "with_it": 3.5}, "largest_move_of_a_slab_atom_Å": 0.27, "poses_and_their_eV_above_it_on_the_structures_mesh": [["Al to 1 Al; N to 1 Al (×2); C to 1 Al", 0.0], ["Al to 4 Al and 1 Ru; N to 1 Al (×2)", 0.23], ["Al to 4 Al and 1 Ru; N to 1 Al (×2)", 0.41]], "structure_Å": "Al1 0.00 0.00 2.44; C2 -0.13 0.69 4.29; H3 0.01 -0.11 5.04; H4 0.62 1.46 4.48; H5 -1.12 1.15 4.48; C6 2.59 -1.31 3.04; H7 3.30 -2.12 2.78; H8 2.25 -1.47 4.08; H9 3.16 -0.37 3.02; N10 1.49 -1.21 2.07; C11 0.49 -2.41 2.01; C12 0.69 -3.38 3.16; H13 -0.05 -4.20 3.08; H14 1.68 -3.85 3.08; H15 0.60 -2.95 4.17; N16 -0.90 -1.69 2.07; C17 -1.88 -2.22 3.04; H18 -1.50 -2.24 4.07; H19 -2.21 -3.24 2.77; H20 -2.77 -1.57 3.02; Al(s) -0.20 1.01 0.07; Al(s) 2.15 -0.77 0.20; Al(s) 0.65 -3.18 0.13; Al(s) -1.67 -1.53 0.20"}, "run_times": ["a search for a fragment's poses with the learned potential PET-MAD (104 atoms): 969 s on 16 vCPUs (AMD EPYC).", "relaxations with a learned potential, and not DFT (104 atoms): 37 s on one shared H100.", "rev-vdW-DF2 relaxation of a slab, 4 runs (84 to 104 atoms): 28 to 280 s each on 16 vCPUs (AMD EPYC, Intel Xeon).", "rev-vdW-DF2 single point on a slab, with a search for lower electronic states, 3 runs (84 to 104 atoms): 16 to 252 s each on 16 vCPUs (AMD EPYC).", "r²SCAN+rVV10 single point on a slab, with a search for lower electronic states, 2 runs (84 to 104 atoms): 105 to 168 s each on 16 vCPUs (AMD EPYC).", "optB88-vdW single point on a slab, with a search for lower electronic states, 2 runs (84 to 104 atoms): 30 to 69 s each on 16 vCPUs (AMD EPYC, Intel Xeon).", "RPBE single point on a slab, with a search for lower electronic states, 2 runs (84 to 104 atoms): 25 to 60 s each on 16 vCPUs (AMD EPYC, Intel Xeon).", "rev-vdW-DF2 force constants of an adsorbate by finite differences in the DFT code, 4 runs (104 atoms): 445 to 1,446 s each on 16 vCPUs (AMD EPYC, Intel Xeon)."]}